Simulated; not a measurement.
{"formula": "La4BiAs2Se", "space_group": "P2/m", "property": "electric field gradients and quadrupole couplings", "method": {"name": "r²SCAN+rVV10", "program": "dft", "known_error": "In our tests on 74 crystals, 83 quadrupole couplings of various elements lay typically 10% from the measured ones, and within 25% four times in five, though small ones can be far off."}, "notes": ["The gradients are for atoms at rest. Vzz is the tensor's principal value of largest size. A coupling is the size of eQVzz/h, for the isotope's tabulated quadrupole moment Q (Stone, IAEA, INDC(NDS)-0833, 2021, and for Bi arXiv:2503.19488). A site's number counts its element's sites in the structure's order. The gradients are calculated with harder PAW data than usual, which can change the gradients at elements other than Bi by about a tenth.", "Spin–orbit coupling is left out, which can move the gradients at and beside Bi. In our tests it moved some heavy elements' by next to nothing, and Bi's in Bi₂Se₃ by over half."], "values": {"sites": {"La1": {"Vzz_1e21_V_per_m2": -4.73, "asymmetry": 0.09, "isotope": "139La", "quadrupole_coupling_size_MHz": 23.6, "highest_NQR_line_MHz": 5.04}, "La2": {"Vzz_1e21_V_per_m2": 4.41, "asymmetry": 0.09, "isotope": "139La", "quadrupole_coupling_size_MHz": 22.0, "highest_NQR_line_MHz": 4.7}, "Bi": {"Vzz_1e21_V_per_m2": 2.75, "asymmetry": 0.65, "Vzz_axis": "along a", "isotope": "209Bi", "quadrupole_coupling_size_MHz": 28.0, "highest_NQR_line_MHz": 4.5}, "As1": {"Vzz_1e21_V_per_m2": 0.83, "asymmetry": 0.12, "isotope": "75As", "quadrupole_coupling_size_MHz": 6.21, "highest_NQR_line_MHz": 3.11}, "As2": {"Vzz_1e21_V_per_m2": -0.89, "asymmetry": 0.68, "isotope": "75As", "quadrupole_coupling_size_MHz": 6.71, "highest_NQR_line_MHz": 3.6}, "Se": {"Vzz_1e21_V_per_m2": -1.82, "asymmetry": 0.05}}}, "structure": {"cell": {"a": 7.649, "b": 4.424, "c": 7.714, "beta": 109.28}, "sites": [["La", "2m", 0.2499, 0, 0.7366], ["La", "2n", 0.2605, 0.5, 0.2661], ["Bi", "1a", 0, 0, 0], ["As", "1f", 0, 0.5, 0.5], ["As", "1g", 0.5, 0, 0.5], ["Se", "1e", 0.5, 0.5, 0]], "relaxed_in": "r²SCAN+rVV10", "starting_structure": "a calculated one from the Alexandria database"}, "ground_state": {"method": "r²SCAN+rVV10", "program": "dft", "energy_above_hull_meV_per_atom": 31, "magnetic_order": "none"}, "notes_on_the_results": {"notes": ["By Löwdin's projections, Bi's p orbital along the axis of Vzz holds 1.28 electrons, and the two across it 1.27 each on average. These counts move charge from anions to cations, so they compare only between sites with like neighbours, and to about 0.03 electron. In our tests an imbalance of under 0.2 electron followed the gradient poorly.", "At La1, La2, As1, As2 and Se, a coarser mesh of k-points may change the gradient by up to a quarter, or by 0.04 × 10²¹ V/m² where it is small."]}, "run_times": {"this_property": ["r²SCAN+rVV10 single point with electric field gradients, 2 runs (8 atoms, 800 eV cutoff): 74 s (770 k-points) and 1.7 min (1,620 k-points) on 16 vCPUs (AMD EPYC).", "r²SCAN+rVV10 single point (8 atoms, 384 k-points): 21 s on 16 vCPUs (AMD EPYC).", "Together these used 53 vCPU-minutes."]}}